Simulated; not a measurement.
{"formula": "YAlS3", "space_group": "R-3", "property": "electric field gradients and quadrupole couplings", "method": {"name": "r²SCAN", "program": "dft", "known_error": "In our tests on 74 crystals, 83 quadrupole couplings of various elements lay typically 10% from the measured ones, and within 25% four times in five, though small ones can be far off."}, "notes": ["The gradients are for atoms at rest. Vzz is the tensor's principal value of largest size. A coupling is the size of eQVzz/h, for the isotope's tabulated quadrupole moment Q (Stone, IAEA, INDC(NDS)-0833, 2021).", "The remaining notes are on the crystal's structure and ground state.", "The gap in r²SCAN is typically 20 to 30% too narrow, by our tests."], "caution": "The crystal's structure or ground state is in some doubt; see the notes after the results.", "structure": {"cell": {"a": 6.448, "c": 17.597}, "sites": [["Y", "6c", 0, 0, 0.1453], ["Al", "6c", 0, 0, 0.3419], ["S", "18f", 0.0137, 0.3778, 0.9236]], "relaxed_in": "r²SCAN", "starting_structure": "a calculated one from the Alexandria database"}, "values": {"sites": {"Y": {"Vzz_1e21_V_per_m2": 0.67, "asymmetry": 0.0}, "Al": {"Vzz_1e21_V_per_m2": 0.175, "asymmetry": 0.0, "Vzz_axis": "along c", "isotope": "27Al", "quadrupole_coupling_size_MHz": 0.621, "highest_NQR_line_MHz": 0.186}, "S": {"Vzz_1e21_V_per_m2": -5.58, "asymmetry": 0.61, "isotope": "33S", "quadrupole_coupling_size_MHz": 9.36, "highest_NQR_line_MHz": 4.96}}}, "ground_state": {"method": "r²SCAN", "program": "dft", "energy_above_hull_meV_per_atom": 108, "magnetic_order": "none"}, "notes_on_the_results": {"notes": ["By Löwdin's projections, Al's p orbital along the axis of Vzz holds 0.56 electrons, and the two across it 0.56 each on average. These counts move charge from anions to cations, so they compare only between sites with like neighbours, and to about 0.03 electron. In our tests an imbalance of under 0.2 electron followed the gradient poorly.", "The remaining notes are on the crystal's structure and ground state.", "Another structure of this formula, one from Alexandria in space group Ama2, lies 70 meV per atom below the crystal."]}, "run_times": {"this_property": ["r²SCAN single point with electric field gradients (10 atoms, 6×6×6 k-mesh): 11 s on 4 vCPUs (Intel Xeon).", "r²SCAN single point (10 atoms, 6×6×6 k-mesh): 25 s on 4 vCPUs (Intel Xeon).", "Together these used 2.4 vCPU-minutes."]}}